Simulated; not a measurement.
{"formula": "BaAsS3", "space_group": "P2_1/c", "property": "lattice thermal conductivity", "of": {"temperature_K": 300}, "method": {"name": "the phonons' Boltzmann equation with three-phonon, four-phonon and isotope scattering, and wave-like tunnelling between branches, on forces from r²SCAN+rVV10", "program": "The DFT code, phono3py 4.13 and FourPhonon 1.3, with our own scripts for the force constants", "known_error": "In our test of r²SCAN near 300 K on 44 crystals that are bonded in three dimensions, it lay typically 13% above single crystals' measured values and 50% above polycrystals', and one in ten was off by a factor of 2."}, "notes": ["The crystal is taken as perfectly ordered, and any mixing of its elements on one kind of site, as in a solid solution, would usually lower the conductivity, and greatly if their masses differ widely.", "The conductivity is a mean over directions, for the perfect lattice as it is at 0 K, whether or not that survives to this temperature.", "The force constants were fitted to the forces in 70 randomly displaced supercells, with Born charges found by perturbation theory with r²SCAN.", "The strongest bonds set the cubic forces' share, which says little of a loosely held atom.", "The carriers' medians are weighted by the heat that each mode carries, and that of the free path needn't be the product of the other two. These medians follow whichever modes still carry the heat, so more scattering can raise them.", "Branches are counted from the lowest at each wavevector.", "The phonons' mesh has 315 wavevectors, and a listed mode's share of the heat is that of all its equivalent wavevectors together. The modes nearest Γ also stand for the longer waves that the mesh misses, so their shares, and those of the lowest frequencies, depend on the mesh.", "Tunnelling between branches is in the conductivity, and is left out of the shares of the heat and of the medians.", "An element's sites are numbered in the order in which the structure lists them.", "Wavevectors q are in the reciprocal axes of the conventional cell.", "The remaining notes are on the crystal's structure and ground state.", "The gap in r²SCAN+rVV10 is typically 20 to 30% too narrow, by our tests."], "values": {"conductivity_W_per_m_K": 1.3, "conductivity_by_axis_W_per_m_K": {"a": 1.1, "b": 1.2, "c": 1.6}, "principal_conductivities_W_per_m_K": [1.0, 1.2, 1.7], "isotopically_pure_conductivity_W_per_m_K": 1.3, "conductivity_in_100_nm_grains_W_per_m_K": 0.89, "conductivity_by_axis_within_one_100_nm_grain_W_per_m_K": {"a": 0.75, "b": 0.78, "c": 1.1}, "frequency_below_which_heat_is_carried_in_100_nm_grains_cm-1": {"50%": 31, "90%": 74}, "percent_of_heat_by_the_lowest_three_branches_in_100_nm_grains": 74, "lattice_thermal_diffusivity_mm2_per_s": 0.95, "isochoric_heat_capacity_MJ_per_m3_K": 1.39, "heat_carriers": {"median_free_path_nm": 37, "median_speed_km_per_s": 1.9, "median_lifetime_ps": 17, "percent_of_heat_capacity_that_carries_half_the_heat": 0.42}, "frequency_below_which_heat_is_carried_cm-1": {"50%": 26, "90%": 61}, "percent_of_heat_by_frequency_cm-1": {"0 to 10": 4, "10 to 20": 29, "20 to 30": 28, "30 to 40": 17, "40 to 50": 8, "50 to 60": 4, "60 to 70": 3, "70 to 80": 2, "over 80": 5}, "percent_of_heat_by_branch": {"1": 27, "2": 28, "3": 28, "4": 3, "5": 2, "6": 1, "7 to 60": 11}, "modes_that_carry_the_most_heat": [{"branch": 3, "at": "q = (0, 0, 1/5)", "equivalent_wavevectors": 2, "frequency_cm-1": 24, "speed_km_per_s": 3.5, "lifetime_ps": 45, "percent_of_heat": 4.1}, {"branch": 3, "at": "q = (0, 1/7, 0)", "equivalent_wavevectors": 2, "frequency_cm-1": 18, "speed_km_per_s": 2.9, "lifetime_ps": 65, "percent_of_heat": 4.0}, {"branch": 1, "at": "q = (0, 1/7, 0)", "equivalent_wavevectors": 2, "frequency_cm-1": 10, "speed_km_per_s": 1.7, "lifetime_ps": 170, "percent_of_heat": 3.5}, {"branch": 3, "at": "q = (1/9, 0, −1/5)", "equivalent_wavevectors": 2, "frequency_cm-1": 24, "speed_km_per_s": 3.8, "lifetime_ps": 28, "percent_of_heat": 2.8}, {"branch": 3, "at": "q = (0, 1/7, 1/5)", "equivalent_wavevectors": 4, "frequency_cm-1": 34, "speed_km_per_s": 3.3, "lifetime_ps": 19, "percent_of_heat": 2.6}, {"branch": 3, "at": "q = (1/9, 1/7, −1/5)", "equivalent_wavevectors": 4, "frequency_cm-1": 32, "speed_km_per_s": 3.5, "lifetime_ps": 17, "percent_of_heat": 2.6}, {"branch": 3, "at": "q = (1/9, 1/7, 0)", "equivalent_wavevectors": 4, "frequency_cm-1": 29, "speed_km_per_s": 3.1, "lifetime_ps": 21, "percent_of_heat": 2.6}, {"branch": 2, "at": "q = (1/9, 1/7, 0)", "equivalent_wavevectors": 4, "frequency_cm-1": 18, "speed_km_per_s": 2.5, "lifetime_ps": 32, "percent_of_heat": 2.5}], "heat_capacity_weighted_anharmonic_linewidth_percent_of_frequency": 2.7, "cubic_forces_at_classical_thermal_displacements_percent_of_harmonic": 18, "four_phonon_percent_of_heat_carrying_phonons_scattering": 9, "tunnelling_percent_of_conductivity": 9}, "structure": {"cell": {"a": 6.866, "b": 7.967, "c": 11.944, "beta": 123.69}, "sites": [["Ba", "4e", 0.2004, 0.1068, 0.247], ["As", "4e", 0.1303, 0.6149, 0.0685], ["S", "4e", 0.1118, 0.1971, 0.95], ["S", "4e", 0.2972, 0.6976, 0.9698], ["S", "4e", 0.3517, 0.5114, 0.2665]], "relaxed_in": "r²SCAN+rVV10", "starting_structure": "a calculated one from the Alexandria database"}, "ground_state": {"method": "r²SCAN+rVV10", "program": "dft", "energy_above_hull_meV_per_atom": 5, "magnetic_order": "none"}, "notes_on_the_results": {"notes": ["The direction of the lowest principal value lies 14° from a.", "The conductivity would be 10% higher without four-phonon scattering, and unchanged in the relaxation-time approximation.", "Our own correction for the longest sound waves, which phono3py's mesh samples poorly, gives 18% of the conductivity.", "The grains' walls are taken to scatter every phonon. The conductivity in grains includes 0.11 W/(m K) of tunnelling, which was calculated again with the walls' scattering added to the modes' widths. The values by axis within one grain include tunnelling.", "Tunnelling isn't calculated again for the mean values without four-phonon scattering and with one isotope of each element, but is held at 0.11 W/(m K).", "By the fitted force constants, the lowest optical mode at Γ is 55 cm⁻¹, with 72% of its kinetic energy on Ba and 22% on S; and the lowest mode of the waves that double the cell, at q = (1/2, 0, 0), is 29 cm⁻¹, with 50% of its kinetic energy on Ba, 25% on S (10% on S3) and 24% on As. Under 40 cm⁻¹ the fit can be off by tens of cm⁻¹, and can hide a weak instability. A mode can be low because its atoms are heavy, so these shares needn't show which atom is held most loosely.", "A separate calculation of its harmonic spectrum, by frozen waves, found no imaginary mode at its own wavevectors."]}, "run_times": {"this_property": ["Drawing of randomly displaced supercells: 2 s on 4 vCPUs (AMD EPYC).", "r²SCAN+rVV10 single point, 74 runs: from 9 s (60 atoms, 4 k-points) to 40 s (100 atoms, 9 k-points) on 16 vCPUs (AMD EPYC), summing to 24 min.", "r²SCAN DFPT permittivity and Born charges with their ground state (20 atoms, 36 k-points, further k-points of its own for the field's response): 23 s on 16 vCPUs (AMD EPYC).", "phono3py and FourPhonon, phonon Boltzmann transport with three-phonon scattering and randomly sampled four-phonon processes, after a fit of force constants to given forces (20 atoms, 315 three-phonon q-points): 4.7 min on 16 vCPUs (AMD EPYC).", "Together these used 7.7 vCPU-hours."]}}